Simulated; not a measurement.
{"formula": "CsRu(AsO4)2", "space_group": "P-3", "property": "magnetic ground state among collinear orders", "method": {"name": "r²SCAN", "program": "dft", "known_error": "On insulators without a U in our tests, it told rightly whether a magnet has a net moment or is an antiferromagnet in 124 of 135, missed measured ordered moments by 0.4 μB on average, and gave an order to 9 of 22 that really have none. Its competing phases and elements may have used any of our builds. Put on one zero, their energies agreed within 0.13 meV per atom in nine of ten, but about one magnetic run in fifty ended in another state."}, "notes": ["The moments are spins alone, and a site's is that within a sphere whose radius is about 0.4 of its atom's shortest bond. That holds only a third to three quarters of a 4d or 5d ion's spin.", "A label such as O2 counts that element's sites, in the structure's order."], "caution": "Some of these results are doubtful; see the notes after them.", "structure": {"cell": {"a": 4.966, "c": 9.383}, "sites": [["Cs", "1a", 0, 0, 0], ["Ru", "1b", 0, 0, 0.5], ["As", "2d", "1/3", "2/3", 0.315], ["O", "2d", "1/3", "2/3", 0.1411], ["O", "6g", 0.0261, 0.3285, 0.3794]], "relaxed_in": "r²SCAN", "starting_structure": "a calculated one from the Alexandria database"}, "values": {"magnetic_order": "antiferromagnetic", "kind_of_order_is_decided_in_this_method": true, "net_moment_μB_per_formula_unit": 0.0, "site_moments_μB": {"Ru": [1.53, -1.53], "O2": [0.09, -0.09]}, "list_of_orders": [{"order": "the ground state's order (spins opposed in 2/3 of the Ru–Ru pairs at 4.96 Å and all at 9.40 Å)", "energy_meV_per_magnetic_atom": -18.2}, {"order": "spins opposed in 2/3 of the Ru–Ru pairs at 4.96 Å and none at 9.40 Å", "energy_meV_per_magnetic_atom": -18.1}, {"order": "spins opposed in none of the Ru–Ru pairs at 4.96 Å and all at 9.40 Å", "energy_meV_per_magnetic_atom": 0.0}, {"order": "parallel spins", "energy_meV_per_magnetic_atom": 0}]}, "ground_state": {"method": "r²SCAN", "program": "dft", "energy_above_hull_meV_per_atom": 23}, "notes_on_the_results": {"notes": ["By their coarse meshes of k-points, the list's energies can be several meV off.", "Spins are opposed in 2/3 of the Ru–Ru pairs at 4.97 Å. The spins form alternating (011) layers, 3.9 Å apart.", "This is the lowest state found from five collinear starts. The list's distances and energies, per Ru, are from rougher runs with fewer k-points, on the structure relaxed from parallel spins. With the two compared states relaxed and with the full k-points, this state lies 18.5 meV per Ru below parallel spins. The list leaves out the state without moments, which lies at +828.", "By our own fit to the orders' energies, the Ru–Ru pairs at 4.96 Å favour opposed spins, yet this order has 1/3 of them parallel. So a non-collinear order, which this search leaves out, is likely to be lower.", "Without a U, the gap in r²SCAN of a compound with moments on an open d shell can be several times too narrow.", "The ground state leaves out spin–orbit coupling, which is strong on Ru, and can change or remove the moments, and with them the order and any gap."]}}